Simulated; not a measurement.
{"formula": "MnIr3Al4", "space_group": "Pmmm", "property": "surface energy and work function", "of": {"face": "(0 0 1)", "terminations": ["IrAl, with MnAl at 2.13 Å beneath it as cut", "IrAl, with IrAl at 2.13 Å and MnAl at 4.25 Å beneath it as cut"]}, "method": {"name": "r²SCAN on a slab", "program": "dft", "known_error": "In our r²SCAN tests on four faces of Fe and Ni, work functions were 0.25 to 1.0 eV too low, and Fe's mean surface energy matched measurement; other magnets' are untested."}, "notes": ["The slab was started in the crystal's magnetic order, and no other was tried at the face.", "The surface stress is rough: in our test on one face of a metal, it went from 0.8 to 1.9 N/m with the mesh and the thickness.", "The moments are sizes, for each element's outermost atoms, however deep those lie. Each is within a sphere whose radius is about 0.4 of its atom's shortest bond, so a change in that bond at the face changes the value by that alone.", "The cut breaks 31.6 Ir–Al (2.59 to 2.61 Å), 15.8 Al–Al (3.00 Å) and 15.8 Ir–Ir (3.01 Å) bonds per nm², for the two new faces together.", "The slab's two sides differ, so its energy and stress are their means, and any pair of numbers is in the order of the terminations.", "The slab is bare and stoichiometric. A learned potential (PET-OMat) chose its cut and starting positions, from which r²SCAN relaxed it, with its middle held. A reconstruction may have been missed, and no other thickness was tried.", "The values leave out spin–orbit coupling.", "The remaining notes are on the crystal's structure and ground state.", "r²SCAN can give a metal moments that are too large, or that the real one lacks, and can choose the wrong order."], "structure": {"cell": {"a": 2.989, "b": 4.235, "c": 8.507}, "sites": [["Mn", "1a", 0, 0, 0], ["Ir", "1c", 0, 0, 0.5], ["Ir", "2r", 0, 0.5, 0.2488], ["Al", "1f", 0.5, 0.5, 0], ["Al", "1h", 0.5, 0.5, 0.5], ["Al", "2s", 0.5, 0, 0.2508]], "relaxed_in": "r²SCAN", "starting_structure": "a calculated one from the Alexandria database", "slab": {"atoms": 16, "thickness_A": 17.0, "surface_cell": {"a": 2.99, "b": 4.24, "gamma": 90.0}}}, "values": {"mean_surface_energy_J_per_m2": 1.85, "work_function_eV": [4.62, 5.13], "mean_tensile_surface_stress_averaged_over_directions_N_per_m": 4.5, "outer_atoms_move_out_from_slab_middle_A": [{"Ir": -0.15, "Al": 0.28}, {"Ir": -0.07, "Al": 0.12}], "moment_within_spheres_of_topmost_atoms_μB": [{"Mn": 3.36}, {"Mn": 3.11}], "their_moment_within_spheres_in_the_crystal_μB": [{"Mn": 3.1}, {"Mn": 3.1}]}, "ground_state": {"method": "r²SCAN", "program": "dft", "energy_above_hull_meV_per_atom": 59, "magnetic_order": "ferromagnetic"}, "notes_on_the_results": {"notes": ["Another cut of this face gives 1.67 J/m², as the mean of its two sides."]}, "run_times": {"this_property": ["The learned potential PET-OMat, first guess at the structure, which DFT may not use (8 atoms): 16 s on 4 vCPUs (AMD EPYC).", "The learned potential PET-OMat, screening and relaxations of candidate slabs, 3 runs (at most 96 atoms): from 34 s (1 face) to 2.4 min (12 faces) on 16 vCPUs (AMD EPYC), summing to 3.7 min.", "r²SCAN relaxation in a fixed cell, 5 runs (spin-polarised, cell with vacuum): from 44 s (16 atoms, 117 k-points, 6 steps) to 3.6 min (48 atoms, 26 k-points, 6 steps) on 16 vCPUs, summing to 7.6 min.", "r²SCAN single point, 9 runs (spin-polarised): from 13 s (8 atoms, 2,128 k-points) to 3.0 min (48 atoms, 57 k-points, cell with vacuum) on 16 vCPUs, summing to 8.7 min.", "Together these used 5.4 vCPU-hours.", "These runs were for 5 cuts of its faces together."]}}